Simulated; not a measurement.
{"formula": "Ti2Ni2InSb", "space_group": "I-42d", "property": "phonon spectrum", "method": {"name": "harmonic phonons by finite displacements in r²SCAN", "program": "The DFT code for the forces and phonopy 4.13 for the interpolation, with our own scripts for the force constants and sums", "known_error": "In our tests of r²SCAN on insulators without moments, the highest optical frequency at Γ, without any longitudinal shift, was typically 1.3% from the measured one (91 crystals) and the entropy at 298 K 1.2% (62), with nine in ten within about 6 and 4%, but one soft polar mode was 30% too low."}, "notes": ["The force constants are from frozen waves at 4 distinct wavevectors, on a superlattice that is at least 11 Å across.", "The LO–TO splitting is from Born charges and ε∞ found by perturbation theory with r²SCAN.", "The optical frequencies at Γ are without the shift of the longitudinal modes.", "The sums over the modes are given whether or not the crystal survives to each temperature, and leave out anharmonicity and thermal expansion.", "An instability between the calculated wavevectors could be missed, as could a weak one to a uniform strain.", "The Debye temperature is that of a Debye spectrum with the same mean frequency, and can lie far from the usual one, which rests on the sound waves.", "The dispersion's lines are in the reciprocal axes of the conventional cell, and run from Γ up to the wave that doubles the primitive cell. A point with * is interpolated, which is least sure for the lowest branches, and can make a real mode imaginary. At ζ = 0 the longitudinal modes have their shift for that direction.", "Wavevectors q are in the reciprocal axes of the conventional cell.", "The values leave out spin–orbit coupling.", "The remaining notes are on the crystal's structure and ground state.", "In an intermetallic compound, boride, carbide or silicide of a transition metal, the gap in r²SCAN can be too wide as well as too narrow."], "values": {"has_imaginary_modes": false, "highest_frequency_cm-1": 286, "optical_frequencies_at_gamma_cm-1": [104, 104, 109, 109, 113, 120, 120, 133, 136, 199, 199, 211, 211, 215, 216, 220, 220, 220, 232, 232, 240, 245, 245, 247, 247, 251, 253, 253, 259, 259, 261, 270, 270], "highest_longitudinal_frequency_at_gamma_cm-1": 286, "frequencies_at_zone_boundary_cm-1": {"q = (0, 0, 1)": [75, 75, 76, 76, 107, 107, 107, 107, 115, 115, 140, 140, 190, 190, 208, 208, 211, 211, 218, 218, 219, 219, 240, 240, 248, 248, 249, 249, 255, 255, 259, 259, 265, 265, 279, 279], "q = (1/2, 0, 1/2)": [83, 86, 92, 93, 105, 112, 122, 124, 133, 140, 142, 144, 193, 196, 198, 203, 211, 212, 216, 216, 224, 224, 231, 233, 240, 243, 244, 246, 249, 250, 253, 254, 266, 272, 277, 279], "q = (1/2, 1/2, 0)": [100, 100, 114, 114, 115, 115, 115, 115, 148, 148, 159, 159, 198, 198, 202, 202, 203, 203, 210, 210, 230, 230, 234, 234, 242, 242, 244, 244, 245, 245, 245, 245, 265, 265, 273, 273]}, "dispersion_cm-1": {"(ζ, 0, 0)": {"ζ = 0": [0, 0, 0, 104, 104, 109, 109, 113, 120, 121, 133, 136, 199, 199, 211, 211, 215, 216, 219, 219, 220, 231, 232, 240, 245, 245, 247, 251, 252, 253, 258, 259, 261, 269, 270, 286], "ζ = 1/2*": [76, 77, 98, 100, 108, 113, 114, 120, 134, 140, 148, 149, 188, 197, 198, 203, 207, 209, 215, 218, 219, 230, 233, 233, 241, 242, 244, 244, 247, 252, 254, 256, 266, 274, 274, 280], "ζ = 1": [75, 75, 76, 76, 107, 107, 107, 107, 115, 115, 140, 140, 190, 190, 208, 208, 211, 211, 218, 218, 219, 219, 240, 240, 248, 248, 249, 249, 255, 255, 259, 259, 265, 265, 279, 279]}, "(ζ, ζ, 0)": {"ζ = 0": [0, 0, 0, 104, 104, 109, 109, 113, 120, 121, 133, 136, 199, 199, 211, 211, 215, 216, 219, 219, 220, 231, 232, 240, 245, 245, 247, 251, 252, 253, 258, 259, 261, 269, 270, 286], "ζ = 1/4*": [59, 64, 104, 112, 114, 115, 117, 120, 120, 130, 140, 140, 200, 202, 205, 207, 209, 213, 213, 216, 224, 228, 230, 230, 245, 245, 246, 248, 249, 250, 251, 253, 264, 268, 271, 282], "ζ = 1/2": [100, 100, 114, 114, 115, 115, 115, 115, 148, 148, 159, 159, 198, 198, 202, 202, 203, 203, 210, 210, 230, 230, 234, 234, 242, 242, 244, 244, 245, 245, 245, 245, 265, 265, 273, 273]}, "(0, 0, ζ)": {"ζ = 0": [0, 0, 0, 104, 104, 109, 109, 113, 120, 120, 133, 136, 199, 199, 211, 211, 215, 216, 219, 219, 220, 231, 232, 240, 245, 246, 247, 247, 253, 253, 259, 259, 261, 270, 270, 286], "ζ = 1/2*": [42, 42, 79, 97, 97, 107, 107, 118, 118, 119, 119, 133, 203, 203, 209, 214, 214, 215, 217, 218, 220, 220, 230, 231, 247, 247, 252, 252, 253, 254, 259, 259, 268, 268, 271, 284], "ζ = 1": [75, 75, 76, 76, 107, 107, 107, 107, 115, 115, 140, 140, 190, 190, 208, 208, 211, 211, 218, 218, 219, 219, 240, 240, 248, 248, 249, 249, 255, 255, 259, 259, 265, 265, 279, 279]}}, "density_of_states": {"bin_width_cm-1": 20, "percent_of_modes": [0, 0, 1, 2, 4, 14, 7, 5, 0, 4, 19, 11, 22, 10, 1]}, "mean_frequency_cm-1": 194, "mean_frequency_by_element_cm-1": {"Ti": 222, "Ni": 211, "In": 146, "Sb": 154}, "debye_temperature_of_the_mean_frequency_K": 373, "widest_gap_cm-1": 29, "branch_groups": [{"branches": 12, "range_cm-1": [0, 159], "kinetic_energy_percent": {"In": 36, "Sb": 35, "Ni": 17, "Ti": 11}}, {"branches": 24, "range_cm-1": [188, 286], "kinetic_energy_percent": {"Ti": 44, "Ni": 41}}], "zero_point_energy_meV_per_atom": 36.1, "vibrational_free_energy_meV_per_atom": {"50 K": 36, "100 K": 33, "200 K": 18, "298 K": -7, "600 K": -127, "1000 K": -346}, "vibrational_entropy_J_per_K_mol_atoms": {"50 K": 1.9, "100 K": 8.0, "200 K": 20.4, "298 K": 29.2, "600 K": 45.9, "1000 K": 58.5}, "isochoric_heat_capacity_J_per_K_mol_atoms": {"50 K": 4.7, "100 K": 13.6, "200 K": 21.0, "298 K": 23.0, "600 K": 24.5, "1000 K": 24.8}, "isochoric_specific_heat_at_298_K_J_per_g_K": 0.307, "mean_on_site_force_constant_N_per_m": {"Ti": 146, "Ni": 163, "In": 166, "Sb": 197}, "rms_displacement_along_one_axis_at_298_K_Å": {"Ti": 0.069, "Ni": 0.068, "In": 0.069, "Sb": 0.065}, "rms_displacement_along_one_axis_at_0_K_Å": {"Ti": 0.042, "Ni": 0.039, "In": 0.034, "Sb": 0.032}, "rms_displacement_by_axis_at_298_K_Å": {"Ti": {"c": 0.069, "perpendicular to c": 0.069}, "Ni": {"c": 0.068, "perpendicular to c": 0.068}, "In": {"c": 0.069, "perpendicular to c": 0.069}, "Sb": {"c": 0.066, "perpendicular to c": 0.065}}}, "structure": {"cell": {"a": 5.901, "c": 11.818}, "sites": [["Ti", "8c", 0, 0, 0.2461], ["Ni", "8d", 0.2599, 0.25, 0.125], ["In", "4a", 0, 0, 0], ["Sb", "4b", 0, 0, 0.5]], "relaxed_in": "r²SCAN", "starting_structure": "a calculated one from the Open Quantum Materials Database"}, "ground_state": {"method": "r²SCAN", "program": "dft", "energy_above_hull_meV_per_atom": 0, "magnetic_order": "none"}, "notes_on_the_results": {"notes": ["The zone's boundary is listed only where a wave doubles the cell. The softest mode there has 40% of its kinetic energy on In, 22% on Ni, 21% on Sb and 17% on Ti, and moves the atoms mostly perpendicular to c. In moves furthest.", "The remaining notes are on the crystal's structure and ground state.", "An estimate puts this formula's other structure higher. It rests on a stored DFT result in the DFT code's r²SCAN."]}, "run_times": {"this_property": ["r²SCAN single point (12 atoms, 256 k-points): 34 s on 4 vCPUs (Intel Xeon).", "r²SCAN single point, 45 runs: from 30 s (12 atoms, 256 k-points) to 3.0 min (24 atoms, 128 k-points) on 16 vCPUs, summing to 57 min.", "r²SCAN DFPT permittivity and Born charges with their ground state (12 atoms, 200 k-points, further k-points of its own for the field's response): 86 s on 16 vCPUs (Intel Xeon).", "phonopy, phonon spectrum and thermal properties from given force constants (12 atoms): 3 s on 4 vCPUs (AMD EPYC).", "phonopy, phonon density of states from given force constants (12 atoms): 2 s on 4 vCPUs (AMD EPYC).", "phonopy, phonon dispersion from given force constants (12 atoms): 1 s on 4 vCPUs (AMD EPYC).", "Together these used 16 vCPU-hours."]}}